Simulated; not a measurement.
{"formula": "Tl3Sc(AsO4)2", "space_group": "P-3m1", "property": "electric field gradients and quadrupole couplings", "method": {"name": "r²SCAN", "program": "dft", "known_error": "In our tests on 74 crystals, 83 quadrupole couplings of various elements lay typically 10% from the measured ones, and within 25% four times in five, though small ones can be far off."}, "notes": ["The gradients are for atoms at rest. Vzz is the tensor's principal value of largest size. A coupling is the size of eQVzz/h, for the isotope's tabulated quadrupole moment Q (Stone, IAEA, INDC(NDS)-0833, 2021). A site's number counts its element's sites in the structure's order.", "Spin–orbit coupling is left out, which can move the gradients at and beside Tl. In our tests it moved some heavy elements' by next to nothing, and Bi's in Bi₂Se₃ by over half.", "We haven't compared a gradient at Tl1 and Tl2 with measurement, so the known error doesn't cover it.", "The remaining notes are on the crystal's structure and ground state.", "The gap in r²SCAN is typically 20 to 30% too narrow, by our tests.", "With spin–orbit coupling a gap in r²SCAN is usually too narrow, so it needn't be nearer the real one than the gap without."], "values": {"sites": {"Tl1": {"Vzz_1e21_V_per_m2": -0.84, "asymmetry": 0.0}, "Tl2": {"Vzz_1e21_V_per_m2": -1.66, "asymmetry": 0.0}, "Sc": {"Vzz_1e21_V_per_m2": 1.13, "asymmetry": 0.0, "isotope": "45Sc", "quadrupole_coupling_size_MHz": 6.0, "highest_NQR_line_MHz": 1.29}, "As": {"Vzz_1e21_V_per_m2": -5.45, "asymmetry": 0.0, "Vzz_axis": "along c (towards a neighbouring O)", "isotope": "75As", "quadrupole_coupling_size_MHz": 41.0, "highest_NQR_line_MHz": 20.5}, "O1": {"Vzz_1e21_V_per_m2": 13.3, "asymmetry": 0.0, "isotope": "17O", "quadrupole_coupling_size_MHz": 8.25, "highest_NQR_line_MHz": 2.48}, "O2": {"Vzz_1e21_V_per_m2": 12.2, "asymmetry": 0.06, "isotope": "17O", "quadrupole_coupling_size_MHz": 7.54, "highest_NQR_line_MHz": 2.26}}}, "structure": {"cell": {"a": 5.726, "c": 8.002}, "sites": [["Tl", "1a", 0, 0, 0], ["Tl", "2d", "1/3", "2/3", 0.2496], ["Sc", "1b", 0, 0, 0.5], ["As", "2d", "1/3", "2/3", 0.7228], ["O", "2d", "1/3", "2/3", 0.9307], ["O", "6i", 0.1718, 0.8282, 0.653]], "relaxed_in": "r²SCAN", "starting_structure": "a calculated one from the Alexandria database"}, "ground_state": {"method": "r²SCAN", "program": "dft", "energy_above_hull_meV_per_atom": 28, "magnetic_order": "none"}, "notes_on_the_results": {"notes": ["By Löwdin's projections, As's p orbital along the axis of Vzz holds 0.68 electrons, and the two across it 0.68 each on average. These counts move charge from anions to cations, so they compare only between sites with like neighbours, and to about 0.03 electron. In our tests an imbalance of under 0.2 electron followed the gradient poorly."]}, "run_times": {"this_property": ["r²SCAN single point with electric field gradients (14 atoms, 240 k-points): 22 s on 4 vCPUs (Intel Xeon).", "r²SCAN single point (14 atoms, 240 k-points): 21 s on 4 vCPUs (Intel Xeon).", "Together these used 2.9 vCPU-minutes."]}}